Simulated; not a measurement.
{"formula": "C16H20MnN2O18", "space_group": "P-1", "property": "magnetocrystalline anisotropy and orbital moments", "method": {"name": "r²SCAN with spin–orbit coupling, in the projected form, by second variation", "program": "dft", "known_error": "On insulators with first-row d³ or high-spin d⁵ ions in our tests, it missed the measured anisotropy by up to 0.35 meV per magnetic atom. On eight of those in the DFT code, second variation missed by up to 0.13 meV, which was half of that crystal's measured value, and gave the wrong sign for one with a tiny anisotropy. r²SCAN has no unique form for spins that can tilt. On 60 random magnets with small cells, in the DFT code but with older PAW data and coarser k-meshes, the spin–orbit part in its multicollinear form, which we trust less, differed from the projected form's by a median of 21%, and had the other sign for 6. In the projected form, second variation came within 10% of self-consistent runs for 56 of the 58 of those that had both."}, "notes": ["These values belong to the calculated collinear order, which may well not be the real one, and another order would have others.", "The anisotropy is for 0 K, and includes the dipolar energy.", "The remaining notes are on the crystal's structure and ground state.", "In our tests on oxides of divalent Mn or Ni, the gap in r²SCAN with a U was mostly too narrow, by up to 1.8 eV.", "r²SCAN+U+rVV10 can choose the wrong magnetic order, or give one to a crystal that really has none."], "caution": "Some of these results are doubtful; see the notes after them.", "structure": {"cell": {"a": 7.39, "b": 7.689, "c": 10.841, "alpha": 70.93, "beta": 82.58, "gamma": 63.71}, "sites": [["N", "2i", 0.3299, 0.199, 0.2581], ["H", "2i", 0.105, 0.6192, 0.0456], ["H", "2i", 0.0865, 0.263, 0.6584], ["H", "2i", 0.1337, 0.6379, 0.181], ["H", "2i", 0.3123, 0.7147, 0.608], ["H", "2i", 0.3192, 0.1719, 0.8786], ["H", "2i", 0.299, 0.3955, 0.8533], ["H", "2i", 0.3605, 0.2029, 0.4959], ["H", "2i", 0.3855, 0.84, 0.905], ["H", "2i", 0.4242, 0.8426, 0.0427], ["H", "2i", 0.5174, 0.7309, 0.2938], ["Mn", "1a", 0, 0, 0], ["C", "2i", 0.015, 0.7603, 0.678], ["C", "2i", 0.0599, 0.2549, 0.5649], ["C", "2i", 0.0608, 0.7734, 0.8051], ["C", "2i", 0.1295, 0.7211, 0.4654], ["C", "2i", 0.1657, 0.7313, 0.5853], ["C", "2i", 0.1725, 0.2165, 0.3551], ["C", "2i", 0.213, 0.2205, 0.4755], ["C", "2i", 0.2937, 0.6782, 0.3694], ["O", "2i", 0.0228, 0.0533, 0.1786], ["O", "2i", 0.0361, 0.6915, 0.1098], ["O", "2i", 0.1853, 0.6142, 0.882], ["O", "2i", 0.2798, 0.2531, 0.1431], ["O", "2i", 0.3041, 0.5861, 0.2935], ["O", "2i", 0.3232, 0.9085, 0.9705], ["O", "2i", 0.389, 0.259, 0.8424], ["O", "2i", 0.4297, 0.7426, 0.3747], ["O", "2i", 0.4947, 0.8651, 0.706]], "relaxed_in": "r²SCAN+U+rVV10 (U = 1.7 eV on Mn)", "starting_structure": "a measured one from the Crystallography Open Database"}, "values": {"anisotropy_constant_MJ_per_m3": 0.0041, "anisotropy_energy_meV_per_magnetic_atom": 0.013, "easy_axis": "[1 −0.12 −0.17]", "hard_axis": "[104]", "direction_is_clear_of_the_known_error": false, "spin_magnetisation_T": 0.11}, "ground_state": {"method": "r²SCAN+U+rVV10", "program": "dft", "energy_above_hull_meV_per_atom": 239, "magnetic_order": "ferromagnetic", "kind_of_order_is_decided_in_this_method": false}, "notes_on_the_results": {"notes": ["Spin–orbit coupling is added to the collinear state by second variation. In r²SCAN the spin moments within atomic spheres are Mn 4.23 μB. This calculation leaves out the U, so its moments and gap differ from the ground state's. Without spin–orbit coupling, and on a rough k-mesh, the gap is about 0.5 eV.", "The easiest direction comes out as [1 −0.12 −0.17]. Spins along [−0.32 1 −0.21] cost 0.0133 meV per magnetic atom more, and along [104], the hardest, 0.0170. The barrier between the first two is K = 0.0041 MJ/m³. K is less than semilocal functionals usually miss by in an insulator, so which direction is easier isn't settled.", "In meV per magnetic atom, the energy along [−0.32 1 −0.21] less that along [1 −0.12 −0.17] is made of +0.0119 from spin–orbit coupling in second variation and +0.0014 from the dipolar fields between the atoms (without a sample's shape). Half the change in each element's spin–orbit energy is N +0.0000, H +0.0000, Mn +0.0083, C +0.0000, O +0.0035. That splits what two elements cause together equally between them, and would add up to the first part if second order were exact.", "Orbital moments projected on orthogonalised (Löwdin) atomic orbitals are all under 0.002 μB.", "The anisotropy field 2|K|/M would be 0.092 T and the hardness 0.64, but no field, magnetic hardness or energy product is given as a value, since K's sign isn't settled.", "The dipolar part is summed over the spin density of the run without spin–orbit coupling. It leaves out each atom's field on itself, taking an atom to be all the points that lie nearest to it.", "In its projected form, r²SCAN sees the spin density only along the direction that is being tested, so a tilt of the spins away from that direction has no exchange field.", "The finest k-mesh has 256 points, with a smearing of 0.05 eV. The directions are compared by their free energies at that smearing. The PAW data and the cutoff, of 594 eV, are the defaults of the DFT code.", "The remaining notes are on the crystal's structure and ground state.", "Its volume ends 6% smaller than in the measured structure from which it began. The calculation leaves out thermal and zero-point expansion.", "The magnetic order is undecided, since the lowest states are too close to rank with confidence. The spins lie 7.4 Å or more apart and hardly couple, so they would be paramagnetic at all but the lowest temperatures."]}, "run_times": {"this_property": ["r²SCAN single point (57 atoms, 32 k-points, spin-polarised): 37 s on 8 vCPUs (Intel Xeon).", "NumPy and SciPy, dipolar sum over the spin density: 52 s on 8 vCPUs (Intel Xeon).", "r²SCAN single point with force-theorem magnetic anisotropy, continued from the converged state, 2 runs (57 atoms, 32 k-points, spin-polarised): 2.0 min and 6.3 min (256-point k-mesh for the non-self-consistent bands) on 8 vCPUs (Intel Xeon).", "Together these used 79 vCPU-minutes."]}}